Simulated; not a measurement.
{"formula": "Nb2S", "space_group": "C2/m", "property": "optical response and colour of a metal", "method": {"name": "r²SCAN", "program": "dft", "known_error": "In our tests on 21 metals, its reflectance near 633 nm missed the measured one by 4 percentage points in the median, but by 19 to 28 in copper, TiN and AuAl₂, and in an earlier test by 38 in VN."}, "notes": ["The spectrum is that of independent particles, without local fields or spin–orbit coupling. The free electrons' damping isn't calculated, but taken as 0.1 eV. The transitions between bands are smeared by 0.1 eV, and their lifetimes, which would smooth peaks and dips, are left out.", "A reflectance is a flat surface's at normal incidence, and the colour is that of its mirror reflection in daylight. They and ε are means over polarisations. The film is free-standing and has that mean ε, and the sunlight is AM1.5G. The sphere is far smaller than the wavelength, and a value for a range is a mean over photon energy.", "The lowest plasmon is taken as the first energy at which ε₁ rises through zero with an ε₂ under 2, or under 5 if that zero is sharp. The strongest peak of energy loss can lie far higher. Over 8 eV ε₁ often grazes zero, so the plasmon can be many eV wide, and another zero could have counted. Its energy hasn't been tested against measurement."], "values": {"unscreened_plasma_energy_of_free_electrons_eV": 2.65, "least_unscreened_plasma_energy_over_polarisations_eV": 2.45, "polarisation_of_plasmon_and_onset": "in the direction in which the crystal conducts best", "lowest_plasmon_eV": 22.18, "interband_onset_eV": null, "reflectance_percent": {"450 nm": 50, "550 nm": 53, "633 nm": 55, "650 nm": 56}, "permittivity_at_633_nm": {"ε1": 0.61, "ε2": 22}, "interband_ε2": {"0.5 eV": 80, "0.75 eV": 54, "1 eV": 43, "1.25 eV": 33, "1.5 eV": 29, "2 eV": 22, "3 eV": 16, "5 eV": 9.8}, "colour_CIELAB": {"L*": 78, "a*": 0, "b*": 3, "C*": 3}, "sunlight_absorbed_by_an_opaque_piece_percent": 42, "daylight_through_a_10_nm_film_percent": 22, "width_of_hyperbolic_range_eV": 0.0, "absorption_of_a_small_sphere_in_water_um2_per_um3": {"400 to 700 nm": 14, "700 to 1350 nm": 4.4}, "mean_interband_ε2_from_800_to_2500_nm": 45}, "structure": {"cell": {"a": 13.764, "b": 3.367, "c": 9.159, "beta": 93.18}, "sites": [["Nb", "4i", 0.081, 0, 0.3892], ["Nb", "4i", 0.2113, 0, 0.1193], ["Nb", "4i", 0.2593, 0, 0.6232], ["Nb", "4i", 0.4111, 0, 0.3442], ["S", "4i", 0.1504, 0, 0.8568], ["S", "4i", 0.4224, 0, 0.8121]], "relaxed_in": "r²SCAN", "starting_structure": "a calculated one from the Alexandria database"}, "ground_state": {"method": "r²SCAN", "program": "dft", "energy_above_hull_meV_per_atom": 16, "magnetic_order": "none"}, "notes_on_the_results": {"notes": ["The free electrons' plasma energy is 2.65 eV (2.8 nearly perpendicular to the bc plane, 2.7 along b and 2.4 at 5° from c). The plasmon is given for light polarised in the direction in which the crystal conducts best. That polarisation's ε₁ first rises through zero at 1.04 eV, but with an ε₂ of 33 that is too damped to count as a plasmon. The lowest zero that is sharp, or has little loss, is the plasmon at 22.18 eV.", "For light polarised in the direction in which the crystal conducts best, the ε₂ of the transitions between bands is already over 1 at 0.3 eV, the lowest energy that is looked at, so no onset is given. A clear window, in which it stays under 1 just above the plasmon, is looked for only where the plasmon lies under 5 eV.", "At 633 nm, by axis, ε is −2.3 + 20i nearly perpendicular to the bc plane, −1.4 + 22i along b and 5.6 + 24i at 4° from c. Depending on the polarisation, the reflectance runs from 53 to 57%, a contrast of 3 points by the unrounded values.", "The absorption of a small sphere of it in water has no strong, clear peak between 0.5 and 5 eV, but rises to 54 μm² per μm³ by 5 eV. The sphere's plasmon needs ε₁ near −3.5 and a small ε₂.", "From 0.3 eV, the lowest energy that is looked at, to 3.47 eV, ε₁ is negative for one polarisation and positive for another, and that is the widest of several such stretches. But to count as hyperbolic it has to be larger in size than ε₂ in both, and no such range is 0.05 eV wide. Within that stretch it comes nearest at 0.76 eV, where ε is −9.4 + 51i perpendicular to the bc plane and 8.0 + 44i along c."]}, "run_times": {"this_property": ["r²SCAN single point with independent-particle optics (12 atoms, 320 k-points, 103 empty bands): 48 min on 16 vCPUs (AMD EPYC)."]}}